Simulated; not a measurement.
{"formula": "Cs3KTe2", "space_group": "P-4m2", "property": "refractive index and optical absorption", "method": {"name": "r²SCAN+rVV10 by independent particles, moved to HSE06's gap, without excitons, local fields, phonons or spin–orbit coupling", "program": "dft", "known_error": "In our tests on 54 crystals with direct gaps over 1.2 eV, it missed the refractive index measured below the gap by 3% on average, while Abbe numbers were about a quarter too high, and absorption near the edge was often only half the measured."}, "notes": ["If p, d or f levels of Te form a band edge, spin–orbit coupling mixes them, which can brighten a weak or forbidden transition, though not one that parity forbids.", "The onsets share the error of HSE06's gap. In our tests on 150 semiconductors to which it gave 1 to 4 eV, HSE06 missed the measured gap by 0.3 eV on average, and was up to about 1 eV too narrow in ionic ones.", "The remaining notes are on the crystal's structure and ground state.", "The gap in r²SCAN+rVV10 is typically 20 to 30% too narrow, by our tests.", "With spin–orbit coupling a gap in r²SCAN+rVV10 is usually too narrow, so it needn't be nearer the real one than the gap without."], "caution": "Some of these results are doubtful; see the notes after them.", "values": {"refractive_index_at_long_wavelengths": 1.9, "electronic_permittivity": 3.62, "refractive_index_at_589_nm": 2.02, "refractive_index_at_589_nm_by_polarisation": {"across c": 2.02, "along c": 2.03}, "birefringence_at_long_wavelengths": 0.001, "birefringence_at_589_nm": 0.002, "abbe_number": null, "onset_of_direct_absorption_at_1_per_μm_eV": 3.05, "onset_above_band_gap_eV": 0.51, "onset_of_direct_absorption_at_10_per_μm_eV": 3.47, "direct_absorption_at_589_nm_per_μm": 0, "efficiency_of_an_ideal_solar_cell_0.5_μm_thick_by_direct_absorption_percent": 3.4}, "structure": {"cell": {"a": 6.16, "c": 8.698}, "sites": [["Cs", "1a", 0, 0, 0], ["Cs", "1b", 0.5, 0.5, 0], ["Cs", "1c", 0.5, 0.5, 0.5], ["K", "1d", 0, 0, 0.5], ["Te", "2g", 0, 0.5, 0.2611]], "relaxed_in": "r²SCAN+rVV10", "starting_structure": "a calculated one from the Open Quantum Materials Database"}, "ground_state": {"method": "r²SCAN+rVV10", "program": "dft", "energy_above_hull_meV_per_atom": 56, "magnetic_order": "none"}, "notes_on_the_results": {"notes": ["Every transition is moved up by 0.52 eV, which makes the least direct gap 2.65 eV, as in HSE06. The band gap in HSE06 is 2.54 eV, and without phonons nothing is absorbed between the two.", "The transition across r²SCAN+rVV10's least direct gap, at Γ, is forbidden or nearly so: its Kane energy 2|p|²/m is under 0.01 eV. The first transition at that point whose mean Kane energy is 1 eV or more lies 0.39 eV higher.", "Direct absorption that is under 1 per μm, but can still matter in a thick piece, begins at the least direct gap of 2.65 eV.", "The polarisations' onsets lie close together: their spread, from where one reaches 1 per μm to where all do, is 0.01 eV.", "Up to 10 eV, the mean ε₂, smoothed by 0.1 eV, has peaks of 5.8 at 4.0 eV, 6.6 at 5.0 eV, 4.0 at 7.4 eV and 0.82 at 9.6 eV.", "The mean index rises by 0.1175 from 656 to 486 nm, for an Abbe number of 8.7, which doesn't count, since the crystal absorbs at or near those wavelengths.", "Sunlight (AM1.5G) offers 5.8 mA/cm² above the band gap of 2.54 eV, of which a film 500 nm thick on a mirror, with no reflection at its front, absorbs 1.7 by direct transitions. With only the radiative loss of a perfect absorber with that gap, a film's efficiency would be 3.4%.", "Spin–orbit coupling, which is left out, narrows the least direct gap by 0.18 eV, and may move the onsets by as much."]}, "run_times": {"this_property": ["HSE06 single point with band energies (6 atoms, 32 k-points, bands at 1 k-point): 12 s on 16 vCPUs (Intel Xeon).", "r²SCAN+rVV10 single point with independent-particle optics (6 atoms, 64 k-points, 88 bands, k·p interpolation between the k-points): 75 s on 4 vCPUs (Intel Xeon).", "r²SCAN+rVV10 single point with independent-particle optics (6 atoms, 64 k-points, 1 k-point for the optics, 17 empty bands): 34 s on 4 vCPUs (Intel Xeon).", "Together these used 10 vCPU-minutes."]}}